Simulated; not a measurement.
{"formula": "Ba2CaCr2O6", "space_group": "I4/mmm", "property": "lattice thermal conductivity", "of": {"temperature_K": 300}, "method": {"name": "the phonons' Boltzmann equation with three-phonon, four-phonon and isotope scattering but none by spins, and wave-like tunnelling between branches, on forces from r²SCAN+U", "program": "The DFT code, phono3py 4.13 and FourPhonon 1.3, with our own scripts for the force constants", "known_error": "In our test of r²SCAN near 300 K on 44 crystals that are bonded in three dimensions, it lay typically 13% above single crystals' measured values and 50% above polycrystals', and one in ten was off by a factor of 2. None of those was a metal or a magnet, or held hydrogen."}, "notes": ["The crystal is taken as perfectly ordered, and any mixing of its elements on one kind of site, as in a solid solution, would usually lower the conductivity, and greatly if their masses differ widely.", "The conductivity is a mean over directions, for the perfect lattice as it is at 0 K, whether or not that survives to this temperature.", "The force constants were fitted to the forces in 80 randomly displaced supercells, with Born charges found by perturbation theory with PBEsol+U, on the crystal as relaxed in that, with a U of 2.8 eV on Cr.", "The forces are those of the antiferromagnetic state that was calculated, at 0 K. Heat that the spins carry is left out, and so is their scattering of phonons. That scattering would lower the lattice's part, above all where the spins are disordered. In our test at 300 K, MnF₂, MnO and MnTe, and NiO and Fe₂O₃ with a U, came out at 0.7 to 1.4 times their measured conductivities, but Cr₂O₃ at 3.4 times.", "The strongest bonds set the cubic forces' share, which says little of a loosely held atom.", "The carriers' medians are weighted by the heat that each mode carries, and that of the free path needn't be the product of the other two. These medians follow whichever modes still carry the heat, so more scattering can raise them.", "The carriers' speed along a direction is only its part that way, and the figures that name no direction are of the mean.", "Branches are counted from the lowest at each wavevector.", "The phonons' mesh has 726 wavevectors, and a listed mode's share of the heat is that of all its equivalent wavevectors together. The modes nearest Γ also stand for the longer waves that the mesh misses, so their shares, and those of the lowest frequencies, depend on the mesh.", "Tunnelling between branches is in the conductivity, and is left out of the shares of the heat and of the medians.", "The heat capacity and the diffusivity too are the vibrations' alone.", "Wavevectors q are in the reciprocal axes of the conventional cell.", "The remaining notes are on the crystal's structure and ground state.", "In our tests on oxides, the gap in r²SCAN with a U missed measured ones by 0.5 eV on average, and was about as often too wide as too narrow.", "r²SCAN+U can choose the wrong magnetic order, or give one to a crystal that really has none."], "structure": {"cell": {"a": 3.926, "c": 20.15}, "sites": [["Ba", "4e", 0, 0, 0.1776], ["Ca", "2a", 0, 0, 0], ["Cr", "4e", 0, 0, 0.4081], ["O", "4e", 0, 0, 0.3141], ["O", "8g", 0, 0.5, 0.0758]], "relaxed_in": "r²SCAN+U (U = 1 eV on Cr)", "starting_structure": "a calculated one from the Open Quantum Materials Database"}, "values": {"conductivity_W_per_m_K": 6.1, "conductivity_by_axis_W_per_m_K": {"a": 7.6, "b": 7.6, "c": 3.0}, "isotopically_pure_conductivity_W_per_m_K": 6.1, "conductivity_in_100_nm_grains_W_per_m_K": 4.3, "conductivity_by_axis_within_one_100_nm_grain_W_per_m_K": {"a": 5.5, "b": 5.5, "c": 1.9}, "frequency_below_which_heat_is_carried_in_100_nm_grains_cm-1": {"50%": 86, "90%": 316}, "percent_of_heat_by_the_lowest_three_branches_in_100_nm_grains": 48, "lattice_thermal_diffusivity_mm2_per_s": 2.5, "isochoric_heat_capacity_MJ_per_m3_K": 2.43, "heat_carriers": {"median_free_path_nm": 26, "median_speed_km_per_s": 2.8, "median_lifetime_ps": 9.1, "percent_of_heat_capacity_that_carries_half_the_heat": 1.1}, "heat_carriers_along_the_best_direction": {"median_speed_km_per_s": 2.2, "median_lifetime_ps": 8.6, "percent_of_heat_capacity_that_carries_half_the_heat": 0.96}, "heat_carriers_along_the_worst_direction": {"median_speed_km_per_s": 2.5, "median_lifetime_ps": 17, "percent_of_heat_capacity_that_carries_half_the_heat": 0.18}, "frequency_below_which_heat_is_carried_cm-1": {"50%": 70, "90%": 269}, "percent_of_heat_by_frequency_cm-1": {"0 to 50": 31, "50 to 100": 39, "100 to 150": 8, "150 to 200": 7, "200 to 250": 4, "250 to 300": 3, "300 to 350": 3, "350 to 400": 2, "over 400": 3}, "percent_of_heat_by_branch": {"1": 18, "2": 20, "3": 21, "4": 6, "5": 9, "6": 2, "7 to 33": 23}, "modes_that_carry_the_most_heat": [{"branch": 3, "at": "q = (1/11, 0, 0)", "equivalent_wavevectors": 4, "frequency_cm-1": 49, "speed_km_per_s": 5.9, "lifetime_ps": 38, "percent_of_heat": 7.0}, {"branch": 3, "at": "q = (1/11, 0, 1/3)", "equivalent_wavevectors": 8, "frequency_cm-1": 54, "speed_km_per_s": 5.4, "lifetime_ps": 24, "percent_of_heat": 5.7}, {"branch": 2, "at": "q = (1/11, 0, 0)", "equivalent_wavevectors": 4, "frequency_cm-1": 34, "speed_km_per_s": 4.2, "lifetime_ps": 35, "percent_of_heat": 3.3}, {"branch": 2, "at": "q = (1/11, 0, 1/3)", "equivalent_wavevectors": 8, "frequency_cm-1": 37, "speed_km_per_s": 3.9, "lifetime_ps": 21, "percent_of_heat": 2.7}, {"branch": 1, "at": "q = (1/11, 0, 1/3)", "equivalent_wavevectors": 8, "frequency_cm-1": 33, "speed_km_per_s": 3.6, "lifetime_ps": 23, "percent_of_heat": 2.5}, {"branch": 2, "at": "q = (1/11, 1/11, 1/3)", "equivalent_wavevectors": 8, "frequency_cm-1": 40, "speed_km_per_s": 3.6, "lifetime_ps": 20, "percent_of_heat": 1.9}, {"branch": 3, "at": "q = (0, 0, 1/3)", "equivalent_wavevectors": 2, "frequency_cm-1": 31, "speed_km_per_s": 5.5, "lifetime_ps": 36, "percent_of_heat": 1.8}, {"branch": 1, "at": "q = (1/11, 1/11, 1/3)", "equivalent_wavevectors": 8, "frequency_cm-1": 39, "speed_km_per_s": 3.0, "lifetime_ps": 26, "percent_of_heat": 1.8}], "heat_capacity_weighted_anharmonic_linewidth_percent_of_frequency": 1.8, "cubic_forces_at_classical_thermal_displacements_percent_of_harmonic": 16, "four_phonon_percent_of_heat_carrying_phonons_scattering": 5, "tunnelling_percent_of_conductivity": 5}, "ground_state": {"method": "r²SCAN+U", "program": "dft", "energy_above_hull_meV_per_atom": 39, "magnetic_order": "antiferromagnetic"}, "notes_on_the_results": {"notes": ["The conductivity would be 5% higher without four-phonon scattering, and 1% lower in the relaxation-time approximation.", "Our own correction for the longest sound waves, which phono3py's mesh samples poorly, gives 12% of the conductivity.", "The grains' walls are taken to scatter every phonon. The conductivity in grains includes 0.30 W/(m K) of tunnelling, which was calculated again with the walls' scattering added to the modes' widths. The values by axis within one grain include tunnelling.", "Tunnelling isn't calculated again for the mean values without four-phonon scattering and with one isotope of each element, but is held at 0.30 W/(m K).", "By the fitted force constants, the lowest optical mode at Γ is 64 cm⁻¹, moving the atoms mostly perpendicular to c, with 67% of its kinetic energy on Ba, 17% on Cr and 16% on O; and the lowest mode of the waves that double the cell, at the zone-boundary point q = (0, 0, 1), is 41 cm⁻¹, moving the atoms mostly perpendicular to c, with 70% of its kinetic energy on Ba, 15% on O and 14% on Cr. A mode can be low because its atoms are heavy, so these shares needn't show which atom is held most loosely.", "A separate calculation of its harmonic spectrum, by frozen waves, found no imaginary mode at its own wavevectors."]}, "run_times": {"this_property": ["Drawing of randomly displaced supercells: 1 s on 4 vCPUs (AMD EPYC).", "r²SCAN+U single point, 84 runs (spin-polarised): from 7 s (33 atoms, 12 k-points) to 74 s (55 atoms, 10 k-points) on 16 vCPUs, summing to 32 min.", "PBEsol+U single point, 3 runs (11 atoms, spin-polarised): from 10 s (64 k-points) to 26 s (392 k-points) on 4 vCPUs (Intel Xeon), summing to 56 s.", "PBEsol+U relaxation (11 atoms, 128 k-points, spin-polarised, 6 steps): 24 s on 4 vCPUs (Intel Xeon).", "PBEsol+U single point with band energies, 2 runs (11 atoms, 256 k-points, spin-polarised): 25 s (bands at 4 k-points) and 47 s (bands at 87 k-points) on 4 vCPUs (Intel Xeon).", "PBEsol+U DFPT permittivity and Born charges with their ground state (11 atoms, 256 k-points, 1,728-point k-mesh for the density and further k-points of its own for the field's response, spin-polarised): 1.9 min on 32 vCPUs (Intel Xeon).", "phono3py and FourPhonon, phonon Boltzmann transport with three-phonon scattering and randomly sampled four-phonon processes, after a fit of force constants to given forces (11 atoms, 726 three-phonon q-points): 2.6 min on 16 vCPUs (Intel Xeon).", "Together these used 10 vCPU-hours."]}}